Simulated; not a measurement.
{"formula": "La5Mg4Ga", "space_group": "P4/mmm", "property": "plasma frequency and Fermi velocity", "method": {"name": "r²SCAN", "program": "The DFT code and BoltzTraP2 26.3.1", "known_error": "In our tests on 28 metals, its plasma frequencies missed the measured ones by 13% in the median and were mostly too high, most of all in the magnets Fe and FeSn, at 1.7 and 2.6 times the measured."}, "notes": ["BoltzTraP2 interpolated the bands from 497 irreducible k-points. The sums over the Fermi surface are at 300 K, without spin–orbit coupling. The plasma frequency is Drude's, unscreened. All electrons are taken to have one mean free path λ, which isn't calculated. Correlations that make electrons heavier are left out.", "These are the figures of the magnetic order that is given, and can change much with that order."], "caution": "The crystal's structure or ground state is in some doubt; see the notes after the results.", "structure": {"cell": {"a": 3.906, "c": 20.061}, "sites": [["La", "1a", 0, 0, 0], ["La", "2g", 0, 0, 0.2048], ["La", "2g", 0, 0, 0.4133], ["Mg", "2h", 0.5, 0.5, 0.1023], ["Mg", "2h", 0.5, 0.5, 0.3057], ["Ga", "1d", 0.5, 0.5, 0.5]], "relaxed_in": "r²SCAN", "starting_structure": "a calculated one from the Alexandria database"}, "values": {"plasma_frequency_eV": 2.38, "rms_fermi_velocity_1e5_m_per_s": 2.92, "resistivity_times_mean_free_path_1e-16_ohm_m2": 28.5, "lowest_plasma_frequency_eV": 1.43, "highest_plasma_frequency_eV": 2.73, "resistivity_times_mean_free_path_along_best_axis_1e-16_ohm_m2": 22.1, "resistivity_times_mean_free_path_along_worst_axis_1e-16_ohm_m2": 68.7, "spin_polarisation_of_current_percent": -11}, "ground_state": {"method": "r²SCAN", "program": "dft", "energy_above_hull_meV_per_atom": 23, "magnetic_order": "ferrimagnetic", "kind_of_order_is_decided_in_this_method": false}, "notes_on_the_results": {"notes": ["The plasma frequency is 2.73 eV in the ab plane and 1.43 along c, with a root mean square of 2.38.", "The resistivity times λ is 22.1 × 10⁻¹⁶ Ω m² in the ab plane and 68.7 along c, with a harmonic mean of 28.5.", "The mean plasma frequency is 1.59 eV for the majority spin and 1.77 eV for the minority spin, which add in squares. In these sums the two spins have 0.40 and 0.37 states per eV and atom, with root-mean-square velocities of 2.72 and 3.13 × 10⁵ m/s. With one relaxation time, the current's spin polarisation is 11%, in favour of the minority spin.", "The remaining notes are on the crystal's structure and ground state.", "The magnetic order is undecided, since a rougher run with opposed spins, which are slight within the atomic spheres, ended near or below parallel spins and wasn't followed up. DFT often gives a metal weak moments that the real one lacks, so this one's may not be real."]}, "run_times": {"this_property": ["r²SCAN single point with band energies, 7 runs (10 atoms, 324 k-points, spin-polarised): from 20 s (bands at 44 k-points) to 50 s (bands at 320 k-points) on 16 vCPUs (AMD EPYC), summing to 4.3 min.", "BoltzTraP2, band interpolation and Boltzmann transport, 4 runs (10 atoms): from 6 s (20 bands, 44 irreducible k-points) to 10 s (20 bands, 497 irreducible k-points) on 4 vCPUs (AMD EPYC), summing to 30 s.", "Together these used 72 vCPU-minutes."]}}